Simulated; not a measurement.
{"molecule": "Hf(NMe2)3(OMe)", "what": "The cross section and rate for the ionisation of tris(dimethylamido)(methoxo)hafnium by electrons, with its polarisability, in the gas", "formula": "C7H21HfN3O", "ligands": {"NMe2": "dimethylamido", "OMe": "methoxo"}, "about": "Each species is calculated as one molecule in vacuum, in its lowest form found. Molecules are chosen to fill series, and some have never been made.", "series": ["The ions of Hf(NMe2)3X, in the gas", "The ions of Hf(NMe2)ₙ(OMe), in the gas", "The ions of Hf(NMe2)₄₋ₙ(OMe)ₙ, in the gas"], "method": {"structure": "The lowest form found of the neutral, a singlet, from starts that the learned potential OrbMol-v2 proposed. It was relaxed in ωB97X-D3(BJ), in PySCF.", "cross_section": "The binary-encounter-Bethe (BEB) model of Kim and Rudd (Phys. Rev. A 50, 3954), a formula with no fitted constant, on the binding and kinetic energies of Hartree–Fock orbitals from PySCF 2.15.1. Those are in def2-TZVP. The level with the largest share (55%) of the orbital that ωB97X-D3(BJ)'s ion lacks is moved to ωB97M-V's vertical ionisation energy, as is any that lies above that, and the others keep Hartree–Fock's energies, which are often too deep. The rates depend strongly on those levels, so they're rougher than the peak. It's the total over all the ions that a collision gives, but leaves out excitation followed by autoionisation. Orbitals of like energies are listed together. Atoms beyond Ne have that basis uncontracted, and SBKJC core potentials, after Huo and Kim (Chem. Phys. Lett. 319, 576). Ionisation from those cores is left out.", "on_G₀W₀'s_levels": "The same sum, on ωB97X-D3(BJ)'s orbitals in that basis, with their binding energies from PySCF's G₀W₀ (density-fitted, by analytic continuation), and with no level moved. Each estimates a band of the photoelectron spectrum, without spin–orbit coupling, though beyond about 20 eV a real band often breaks up into satellites. Levels that DFT puts deeper than 40 eV only keep DFT's energies, and are marked so. A level's make-up is Löwdin's, in the free atoms' orbitals.", "dipole_and_polarisability": "ωB97M-V without its VV10 term, in PySCF, with all electrons in x2c-TZVPPall and diffuse functions. The polarisability is the electronic part alone, from the dipole in small static fields."}, "checks_against_measurements": ["On 1 measured peak cross section of a transition metal's compound, BEB on Hartree–Fock's levels is off by 0.30 Å² (2.0%), but that is too few to judge. BEB on G₀W₀'s levels is off by 9.7%.", "The rates, and the cross sections away from the peak, aren't checked.", "On 23 measured first photoelectron bands of transition metals' compounds (mostly closed shells), G₀W₀ is off by a mean of 0.25 eV (2.6%) and at most 0.7 eV, which passes the limit of 5% that was set beforehand. Their deeper levels aren't checked.", "On 16 measured polarisabilities (of hydrides, halides, three metallocenes and OsO4), ωB97M-V is off by a mean of 0.31 Å³ (3.6%), which passes the limit of 6% that was set beforehand, as do its trends. It had no case like this one, so this counts as unchecked."], "vertical_ionisation_energy_eV": {"ωB97M-V": 7.76, "PBE0-D3(BJ)": 7.33, "r²SCAN-D4": 7.01, "B2GP-PLYP-D3(BJ)": 7.72}, "Hartree–Fock_orbitals_[binding_eV,kinetic_eV,electrons]": [[9.0, 39.7, 2], [9.2, 40.0, 4, "moved to the ionisation energy"], [11.6, 49.2, 4], [12.3, 41.3, 6], [13.7, 33.7, 6], [14.4, 27.3, 6], [16.0, 33.7, 6], [16.5, 30.5, 8], [16.5, 37.8, 4], [16.8, 28.2, 4], [17.2, 30.5, 2], [22.1, 39.7, 6], [24.3, 43.5, 2], [25.6, 36.7, 6], [31.6, 47.0, 6], [35.1, 70.5, 2], [44.3, 42.9, 6], [80.7, 33.1, 2], [306.0, 436.0, 14], [422.1, 601.9, 6], [558.4, 794.4, 2]], "BEB_cross_section_Å²": {"8 eV": 0.0953, "10 eV": 1.09, "12 eV": 2.23, "15 eV": 4.89, "20 eV": 11.4, "30 eV": 21.4, "50 eV": 30.0, "70 eV": 32.1, "100 eV": 31.5, "200 eV": 25.3, "500 eV": 14.9, "1000 eV": 9.08}, "its_peak": {"eV": 76, "Å²": 32.2}, "BEB_rate_coefficient_for_Maxwellian_electrons_m³_per_s": {"kT = 2 eV": {"value": 1.3e-15, "with_the_methods'_highest_and_lowest_ionisation_energies": [1.3e-15, 1.9e-15]}, "kT = 3 eV": {"value": 8e-15, "with_the_methods'_highest_and_lowest_ionisation_energies": [8e-15, 1e-14]}, "kT = 5 eV": {"value": 4.5e-14, "with_the_methods'_highest_and_lowest_ionisation_energies": [4.5e-14, 5.1e-14]}, "kT = 10 eV": {"value": 2.2e-13, "with_the_methods'_highest_and_lowest_ionisation_energies": [2.2e-13, 2.4e-13]}}, "on_G₀W₀'s_levels": {"G₀W₀_levels_[binding_eV,kinetic_eV,electrons,make-up]": [[8.1, 41.3, 6, "66% N 2p"], [10.2, 51.7, 4, "56% O 2p"], [11.1, 42.5, 6, "39% N 2p, 20% C 2p"], [12.8, 34.0, 6, "52% C 2p, 33% H 1s"], [13.6, 27.9, 6, "59% C 2p, 38% H 1s"], [14.8, 34.4, 6, "49% C 2p, 22% N 2p"], [15.0, 44.1, 2, "35% O 2p, 35% C 2p"], [15.1, 32.9, 6, "46% C 2p, 22% H 1s"], [15.3, 28.2, 8, "50% C 2p, 24% H 1s"], [15.8, 29.8, 2, "44% C 2p, 21% H 1s"], [19.6, 40.8, 6, "32% H 1s, 23% C 2p"], [21.6, 45.4, 2, "35% C 2s, 31% H 1s"], [22.6, 37.9, 6, "47% C 2s, 31% H 1s"], [26.8, 47.6, 6, "41% N 2s, 27% C 2s"], [29.7, 70.8, 2, "62% O 2s"], [39.3, 42.7, 4, "96% Hf 5p"], [40.1, 42.9, 2, "94% Hf 5p", "DFT's"], [72.1, 33.5, 2, "96% Hf 5s", "DFT's"], [280.0, 435.6, 14, "99% C 1s", "DFT's"], [391.1, 601.4, 6, "100% N 1s", "DFT's"], [522.1, 793.8, 2, "100% O 1s", "DFT's"]], "BEB_cross_section_Å²": {"10 eV": 1.07, "12 eV": 2.71, "15 eV": 6.15, "20 eV": 14.2, "30 eV": 25.5, "50 eV": 34.6, "70 eV": 36.6, "100 eV": 35.6, "200 eV": 28.2, "500 eV": 16.6, "1000 eV": 10.0}, "its_peak": {"eV": 74, "Å²": 36.6}, "BEB_rate_coefficient_for_Maxwellian_electrons_m³_per_s": {"kT = 2 eV": 1.5e-15, "kT = 3 eV": 9.6e-15, "kT = 5 eV": 5.5e-14, "kT = 10 eV": 2.6e-13}, "agreement": "Its first level, at 8.02 eV, is 3% above ωB97M-V's vertical ionisation energy without its spin–orbit shift. Its peak is 14% above that on Hartree–Fock's levels, and its rate at kT = 3 eV is 20% above theirs."}, "in_ωB97M-V": {"dipole_moment_D": 0.37, "mean_polarisability_Å³": 24.7}, "atoms_in_ωB97X-D3(BJ)_Å": "Hf 0.000 0.000 0.000; C -1.676 -1.831 -1.999; N -1.391 -1.337 -0.670; C -2.294 -1.855 0.339; H -2.703 -1.571 -2.326; H -0.970 -1.398 -2.725; H -1.585 -2.934 -2.056; H -2.044 -1.442 1.335; H -2.235 -2.959 0.425; H -3.351 -1.591 0.135; C 0.170 1.707 -2.426; N 0.949 0.774 -1.635; C 2.297 0.597 -2.125; H 0.622 2.718 -2.451; H -0.848 1.817 -2.007; H 0.051 1.367 -3.474; H 2.845 -0.110 -1.483; H 2.861 1.551 -2.140; H 2.310 0.194 -3.158; C 1.545 -2.463 1.305; N 1.386 -1.045 1.076; C 2.360 -0.238 1.785; H 0.775 -3.026 0.754; H 1.453 -2.722 2.379; H 2.536 -2.827 0.966; H 2.305 -0.379 2.883; H 2.192 0.838 1.588; H 3.398 -0.464 1.470; C -1.405 2.403 1.846; O -0.824 1.403 1.074; H -0.842 2.558 2.785; H -1.426 3.365 1.301; H -2.446 2.144 2.115", "run_times": ["ωB97X-D3(BJ) relaxations of a neutral species, with its vibrations, and its single points in four functionals and with spin–orbit coupling, and its ions at that structure, its Hartree–Fock orbitals and its dipole in small fields, in PySCF (33 atoms): 2,751 s on 16 vCPUs (Intel Xeon).", "ωB97X-D3(BJ) single points of a neutral and its cation, with the neutral's Hartree–Fock orbitals and G0W0 levels, in PySCF (33 atoms): 554 s on 16 vCPUs (AMD EPYC)."]}